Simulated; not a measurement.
{"subject": "A step of wet etching: the Si–Ge bond of Si(GeH₃)(OH)₂–GeH₃, attacked in water by HF, with no further water molecules", "context": "The cluster is a free molecule that stands for one site of SiGe, with no lattice to hold it. The etchant is met in dilute HF. Clusters and etchants are crossed systematically, so this needn't be a workable etch, and one step's rate isn't a film's etch rate.", "cluster_smiles": "O[Si:1](O)([GeH3])[GeH3:2]", "etchant_smiles": "[FH:3]", "numbered_atoms": "1 is the centre, 2 leaves it, and 3 or an atom like it attacks. Protons on N, O, S and halogens are free to move, so the names are of the starting forms.", "total_charge": 0, "method": {"search": "A learned potential (OrbMol-v2), with a correction for the solvent that we fitted to DFT, searched at random for the complexes, intermediates and saddles, with protons passing directly or by way of the other molecules. It kept only paths on which the named etchant breaks the named bond, though a water may bind the centre too, and which leave the cluster's other bonds whole. So an attack by another of the molecules, on another bond or on a capping group may be faster. Most of that search ran on a quicker network that we taught to copy the potential, which then refined the lowest. All structures are closed shells, so no path by way of radicals, or of the solid's own electrons and holes, was searched.", "structures_and_vibrations": "B3LYP-D4 in PySCF, in a C-PCM continuum of water with SMD's radii (but at least 2 Å for metals), then converged the lowest candidates, followed each saddle downhill to both its ends by relaxations in short steps, and gave the vibrations, by differences of its forces. Its basis is def2-SVP on H to F, and def2-TZVP on heavier atoms without the main groups' f functions, with diffuse functions on N, chalcogens and halogens. Every structure, vibration and energy here is from DFT or beyond. ", "energies": "Final energies are single points by PySCF, in the def2-TZVPD basis with density fitting, in SMD's continuum of water at 25 °C, with SMD18's radii for Br and I and at least 2 Å for each metal. Elements past Kr have def2's scalar-relativistic core potentials, and there is no other relativity, no spin–orbit coupling and no counterpoise correction. The second continuum is C-PCM, with 1.2 times the van der Waals radii (1.32 Å for H, and at least 2.4 Å for metals) and no surface tensions. The values in a vacuum are on the same structures. There most ions with two or more negative charges don't bind their last electrons, which only the basis holds in. CCSD(T) is a composite estimate of its basis limit in a vacuum, with ωB97M-V's solvation energy added: Hartree–Fock in quadruple zeta, MP2's correlation extrapolated from triple and quadruple zeta (both by PySCF), and Psi4's DLPNO-CCSD(T) less its local MP2 in triple zeta, with its normal cut-offs, but for a tight one on pairs and looser ones on triples. The bases are jun-cc-pV(n+d)Z for H, B to F and Al to Cl, cc-pwCVnZ for the d block, and aug-cc-pwCVnZ less its highest diffuse shell for the heavier p block, with core potentials from Cu on. The d block's outer cores and the heavier p block's d shells are correlated, and other cores are frozen. On 14 small reactions of ours, the local approximation was 0.014 eV (0.6% of their mean size) from canonical CCSD(T) on average, and at most 0.04 eV (3%), and bound every complex a little too weakly.", "charges_and_bond_orders": "Charges, Wiberg's bond orders (both in intrinsic atomic orbitals) and frontier levels are ωB97M-V's in SMD. Atoms are numbered by their lines in that point's own structure, and angles are in degrees.", "free_energies": "A free energy adds to each method's energy the zero-point and thermal terms of a rigid rotor and harmonic oscillator, with Grimme's free-rotor entropy for soft modes, at 1 mol/L. Each state is the lowest arrangement that was found for it, with no symmetry number or entropy of conformers, so values are for one bond. Changes of conformer and of hydrogen bonds, the moves of protons away from an intermediate's centre or within the reactants' and products' complexes, and a metal's uptake of water are all taken to be fast.", "barriers_and_rates": "The barrier is the largest rise in free energy along the path, from the separate reactants, their complex, or any intermediate that is reached before that rise's top. B3LYP-D4, with estimated thermal terms, judges which minima off the path are so reached. But where such a minimum seemed deep enough to raise the barrier, and its way in lay within about 30 kJ/mol of that top, ωB97M-V at 25 °C settles it for all methods. Every method's barrier is along the path that is lowest by ωB97M-V, which needn't be its own lowest. Rates are Eyring's, with no tunnelling or recrossing. The continuum is that of pure water at 25 °C at every temperature, which is a rough stand-in for a hot or concentrated bath, and its own entropy is counted in the energy. Bringing molecules together costs a gas's entropy here, so a barrier from the separate reactants probably grows too fast with temperature, by roughly 15 kJ/mol in 100 K, and these rates give no reliable activation energy."}, "known_errors": "These calculations missed their check against measurements, in every method. On 31 measured rates of molecules in water, ωB97M-V's barriers are 13 kJ/mol (17%) off on average, which is over a hundredfold in rate. It orders 49 of 53 clearly different pairs of molecules' rates rightly, but its differences are about as far off as the measured ones are large. Against 19 etch rates of Si, Ge and their compounds, each taken as one site's barrier, it's 27 kJ/mol (30%) off, and orders only 16 of 21 clear pairs rightly, so it doesn't predict selectivities. Its 22 activation energies are 30 kJ/mol (51%) too low on average. No molecule tested an oxidation, fluoride's attack on Si, or any bond of Si or Ge but Si–O, and nothing tested HfO₂, ZrO₂, a low-k film or any III–V compound but AlN. For bonds of Ge, ωB97M-V rightly makes SiGe slower than Si in TMAH, but with a barrier 40 kJ/mol (46%) too high. That of Ge in H₂O₂ is 57 (83%) too high, which wrongly makes it slower than Si there, though it really etches far faster. In our own tests, three new searches in place of the one, with an earlier and less thorough way of following them up, moved 102 barriers by 4 kJ/mol (6%) on average, 13 of them by over 10, and by at most 26. Converging and vibrating the structures again in a triple-zeta basis on every atom moved 21 smaller cases' barriers by 1.2 kJ/mol (1.4%) on average, and by at most 4. The forces leave out the grid's response. Adding it, on a finer grid, moved 34 structures' free energies by 0.3 kJ/mol on average (0.4% of a typical barrier), and by at most 3.", "separate_reactants": {"about": "The zero of every level is the cluster alone at 1 mol/L, and the etchant together with its waters at 1 mol/L, each in the continuum.", "cluster": {"centre": "Si2", "centre's_charge": 1.14, "centre's_neighbours": [{"atoms": "Si2–Ge5", "group": "GeH₃, which leaves", "length_ang": 2.399, "bond_order": 0.91, "charge": 0.15}, {"atoms": "Si2–O1", "group": "OH", "length_ang": 1.664, "bond_order": 0.75, "charge": -0.91, "hydrogen_bonds_accepted": 0, "angle_from_the_leaving_atom": 110}, {"atoms": "Si2–O3", "group": "OH", "length_ang": 1.664, "bond_order": 0.75, "charge": -0.91, "hydrogen_bonds_accepted": 0, "angle_from_the_leaving_atom": 110}, {"atoms": "Si2–Ge4", "group": "GeH₃", "length_ang": 2.386, "bond_order": 0.94, "charge": 0.19, "angle_from_the_leaving_atom": 115}], "highest_filled_eV": -9.09, "lowest_empty_eV": 0.843}, "etchant_with_its_waters": {"molecules": "HF", "highest_filled_eV": -14.328}}, "mechanism": "direct: no adduct of the new group was found to lie on the path", "lowest_path_found": [{"point": "the reactants' complex", "molecules": "Ge₂SiH₈O₂ + HF", "free_energy_at_25_C_kJ_per_mol": {"ωB97M-V": 5.5, "PBE0-D3(BJ)": 1.9, "r²SCAN-D4": 1.9, "LC-ωPBE-D3(BJ)": 4.4, "CCSD(T)": 7.3, "ωB97M-V in C-PCM": 6.2}, "energy_without_thermal_terms_by_ωB97M-V_kJ_per_mol": -29.9, "centre": "Si2", "centre's_charge": 1.12, "centre's_neighbours": [{"atoms": "Si2–Ge5", "group": "GeH₃, which leaves", "length_ang": 2.396, "bond_order": 0.93, "charge": 0.17}, {"atoms": "Si2–O1", "group": "OH", "length_ang": 1.659, "bond_order": 0.77, "charge": -0.9, "hydrogen_bonds_accepted": 0, "angle_from_the_leaving_atom": 111}, {"atoms": "Si2–O3", "group": "OH", "length_ang": 1.687, "bond_order": 0.69, "charge": -0.84, "hydrogen_bonds_accepted": 1, "angle_from_the_leaving_atom": 108}, {"atoms": "Si2–Ge4", "group": "GeH₃", "length_ang": 2.387, "bond_order": 0.95, "charge": 0.2, "angle_from_the_leaving_atom": 117}]}, {"point": "saddle 1", "what": "Between the two ends of its descents, Si2–F6 forms, Si2–Ge5 breaks and H15 moves from F6 to Ge5.", "unstable_mode_per_cm": "1043i", "that_mode_mostly_changes": ["F6–H15", "Ge5–H15"], "free_energy_at_25_C_kJ_per_mol": {"ωB97M-V": 156.5, "PBE0-D3(BJ)": 153.3, "r²SCAN-D4": 136.4, "LC-ωPBE-D3(BJ)": 159.5, "CCSD(T)": 172.9, "ωB97M-V in C-PCM": 164.1}, "energy_without_thermal_terms_by_ωB97M-V_kJ_per_mol": 126.3, "centre": "Si2", "centre's_charge": 1.33, "centre's_neighbours": [{"atoms": "Si2–Ge5", "group": "GeH₄, which leaves", "length_ang": 2.722, "bond_order": 0.37, "charge": 0.36}, {"atoms": "Si2–O1", "group": "OH", "length_ang": 1.64, "bond_order": 0.78, "charge": -0.89, "hydrogen_bonds_accepted": 0, "angle_from_the_leaving_atom": 113}, {"atoms": "Si2–O3", "group": "OH", "length_ang": 1.643, "bond_order": 0.77, "charge": -0.89, "hydrogen_bonds_accepted": 0, "angle_from_the_leaving_atom": 87}, {"atoms": "Si2–Ge4", "group": "GeH₃", "length_ang": 2.375, "bond_order": 0.93, "charge": 0.23, "angle_from_the_leaving_atom": 115}, {"atoms": "Si2–F6", "group": "F", "length_ang": 2.408, "bond_order": 0.13, "charge": -0.7, "hydrogen_bonds_accepted": 1, "angle_from_the_leaving_atom": 74}], "other_changing_bonds": [{"atoms": "Ge5–H15", "length_ang": 1.787, "bond_order": 0.46}, {"atoms": "F6–H15", "length_ang": 1.348, "bond_order": 0.19}]}, {"point": "the products' complex", "molecules": "GeSiH₅O₂F + GeH₄", "free_energy_at_25_C_kJ_per_mol": {"ωB97M-V": -121.1, "PBE0-D3(BJ)": -104.6, "r²SCAN-D4": -119.8, "LC-ωPBE-D3(BJ)": -112.4, "CCSD(T)": -115.7, "ωB97M-V in C-PCM": -114.5}, "energy_without_thermal_terms_by_ωB97M-V_kJ_per_mol": -152.2, "centre": "Si2", "centre's_charge": 1.63, "centre's_neighbours": [{"atoms": "Si2–Ge5", "group": "GeH₄, which leaves", "length_ang": 4.382, "bond_order": 0, "charge": 0.38}, {"atoms": "Si2–O1", "group": "OH", "length_ang": 1.637, "bond_order": 0.77, "charge": -0.91, "hydrogen_bonds_accepted": 0}, {"atoms": "Si2–O3", "group": "OH", "length_ang": 1.635, "bond_order": 0.77, "charge": -0.9, "hydrogen_bonds_accepted": 0}, {"atoms": "Si2–Ge4", "group": "GeH₃", "length_ang": 2.381, "bond_order": 0.9, "charge": 0.14}, {"atoms": "Si2–F6", "group": "F", "length_ang": 1.627, "bond_order": 0.6, "charge": -0.59, "hydrogen_bonds_accepted": 0}]}], "barrier": {"at_25_C_kJ_per_mol": {"ωB97M-V": 156.5, "PBE0-D3(BJ)": 153.3, "r²SCAN-D4": 136.4, "LC-ωPBE-D3(BJ)": 159.5, "CCSD(T)": 172.9, "ωB97M-V in C-PCM": 164.1}, "range_over_the_methods_kJ_per_mol": 36.5, "that_range_as_percent_of_ωB97M-V's_barrier": 23, "by_ωB97M-V_it_runs": "from the separate reactants to saddle 1", "its_parts_by_ωB97M-V_kJ_per_mol": {"energy_in_a_vacuum": 122.9, "the_continuum": 3.5, "zero_point_energy": -1.6, "thermal_enthalpy": -3.1, "minus_T_times_entropy": 34.9}, "the_same_rise_by_the_structures'_B3LYP-D4_kJ_per_mol": 155.9}, "rates": [{"celsius": 25, "barrier_by_ωB97M-V_kJ_per_mol": 156.5, "log10_of_the_rate_per_second_with_1_mol_per_L_of_etchant": {"ωB97M-V": -14.6, "PBE0-D3(BJ)": -14.1, "r²SCAN-D4": -11.1, "LC-ωPBE-D3(BJ)": -15.2, "CCSD(T)": -17.5, "ωB97M-V in C-PCM": -16.0}, "log10_of_the_dilute_rate_constant_from_the_separate_reactants_by_ωB97M-V_L_per_mol_s": -14.6}, {"celsius": 80, "barrier_by_ωB97M-V_kJ_per_mol": 162.8, "log10_of_the_rate_per_second_with_1_mol_per_L_of_etchant": {"ωB97M-V": -11.2, "PBE0-D3(BJ)": -10.7, "r²SCAN-D4": -8.2, "LC-ωPBE-D3(BJ)": -11.7, "CCSD(T)": -13.6, "ωB97M-V in C-PCM": -12.3}}], "another_path": {"mechanism": "dissociative: the bond breaks before the new group binds", "points": ["the reactants' complex", {"point": "saddle 2", "what": "Between the two ends of its descents, Si2–Ge5 breaks, H7 moves from O1 to F6 and H15 moves from F6 to Ge5.", "unstable_mode_per_cm": "1013i", "that_mode_mostly_changes": ["F6–H15", "Ge5–H15"], "free_energy_at_25_C_kJ_per_mol": {"ωB97M-V": 169.5, "PBE0-D3(BJ)": 162.4, "r²SCAN-D4": 146.7, "LC-ωPBE-D3(BJ)": 170.7, "CCSD(T)": 182.5, "ωB97M-V in C-PCM": 181.1}, "energy_without_thermal_terms_by_ωB97M-V_kJ_per_mol": 142.3, "centre": "Si2", "centre's_charge": 1.32, "centre's_neighbours": [{"atoms": "Si2–Ge5", "group": "GeH₄, which leaves", "length_ang": 2.729, "bond_order": 0.35, "charge": 0.4}, {"atoms": "Si2–O1", "group": "OH", "length_ang": 1.628, "bond_order": 0.83, "charge": -0.9, "hydrogen_bonds_accepted": 0, "angle_from_the_leaving_atom": 118}, {"atoms": "Si2–O3", "group": "OH", "length_ang": 1.635, "bond_order": 0.78, "charge": -0.89, "hydrogen_bonds_accepted": 0, "angle_from_the_leaving_atom": 105}, {"atoms": "Si2–Ge4", "group": "GeH₃", "length_ang": 2.392, "bond_order": 0.92, "charge": 0.23, "angle_from_the_leaving_atom": 95}], "other_changing_bonds": [{"atoms": "Ge5–H15", "length_ang": 1.751, "bond_order": 0.49}, {"atoms": "F6–H15", "length_ang": 1.447, "bond_order": 0.16}]}, {"point": "intermediate 1", "what": "an intermediate with the bond broken and nothing in its place", "molecules": "GeSiH₄O₂ + GeH₄ + HF", "free_energy_at_25_C_kJ_per_mol": {"ωB97M-V": 84.6, "PBE0-D3(BJ)": 86.8, "r²SCAN-D4": 73.9, "LC-ωPBE-D3(BJ)": 93.6, "CCSD(T)": 95.4, "ωB97M-V in C-PCM": 96.8}, "energy_without_thermal_terms_by_ωB97M-V_kJ_per_mol": 60.6, "centre": "Si2", "centre's_charge": 1.41, "centre's_neighbours": [{"atoms": "Si2–Ge5", "group": "GeH₄, which leaves", "length_ang": 3.242, "bond_order": 0.1, "charge": 0.58}, {"atoms": "Si2–O1", "group": "O", "length_ang": 1.557, "bond_order": 1.13, "charge": -1.01, "hydrogen_bonds_accepted": 1, "angle_from_the_leaving_atom": 90}, {"atoms": "Si2–O3", "group": "OH", "length_ang": 1.629, "bond_order": 0.81, "charge": -0.89, "hydrogen_bonds_accepted": 0, "angle_from_the_leaving_atom": 95}, {"atoms": "Si2–Ge4", "group": "GeH₃", "length_ang": 2.382, "bond_order": 0.93, "charge": 0.24, "angle_from_the_leaving_atom": 110}]}, {"point": "saddle 3", "what": "Between the two ends of its descents, Si2–F6 forms and H15 moves from F6 to O3.", "unstable_mode_per_cm": "244i", "that_mode_mostly_changes": ["F6–H15", "Si2–F6"], "free_energy_at_25_C_kJ_per_mol": {"ωB97M-V": 119.4, "PBE0-D3(BJ)": 125.8, "r²SCAN-D4": 109.6, "LC-ωPBE-D3(BJ)": 129.0, "CCSD(T)": 138.4, "ωB97M-V in C-PCM": 134.7}, "energy_without_thermal_terms_by_ωB97M-V_kJ_per_mol": 91.2, "centre": "Si2", "centre's_charge": 1.43, "centre's_neighbours": [{"atoms": "Si2–Ge5", "group": "GeH₄, which leaves", "length_ang": 3.226, "bond_order": 0.11, "charge": 0.61}, {"atoms": "Si2–O1", "group": "OH", "length_ang": 1.621, "bond_order": 0.84, "charge": -0.87, "hydrogen_bonds_accepted": 0, "angle_from_the_leaving_atom": 97}, {"atoms": "Si2–O3", "group": "OH", "length_ang": 1.609, "bond_order": 0.87, "charge": -0.95, "hydrogen_bonds_accepted": 0, "angle_from_the_leaving_atom": 83}, {"atoms": "Si2–Ge4", "group": "GeH₃", "length_ang": 2.383, "bond_order": 0.92, "charge": 0.26, "angle_from_the_leaving_atom": 112}, {"atoms": "Si2–F6", "group": "F", "length_ang": 2.625, "bond_order": 0.1, "charge": -0.75, "hydrogen_bonds_accepted": 1, "angle_from_the_leaving_atom": 145}], "other_changing_bonds": [{"atoms": "O3–H15", "length_ang": 1.072, "bond_order": 0.58}, {"atoms": "F6–H15", "length_ang": 1.364, "bond_order": 0.23}]}, "the products' complex"], "barrier_at_25_C_kJ_per_mol": {"ωB97M-V": 169.5, "PBE0-D3(BJ)": 162.4, "r²SCAN-D4": 146.7, "LC-ωPBE-D3(BJ)": 170.7, "CCSD(T)": 182.5, "ωB97M-V in C-PCM": 181.1}}, "net_reaction": {"about": "That bond's reaction with the neutral reagent, between separate molecules in the continuum with no explicit water, each at 1 mol/L but for water, which is pure. Against eight measured equilibria, ωB97M-V's net reactions are 28 kJ/mol (109%) too favourable for the four in which HF replaces a borate's OH, and 6 (47%) off on average for the rest. Against the NBS tables (Wagman et al., J. Phys. Chem. Ref. Data 11, Suppl. 2, 1982), ωB97M-V in SMD hydrates a lone HF 14 kJ/mol (43%) too weakly, and a water 4 kJ/mol (16%) too strongly, which by itself makes the side with HF too high.", "smiles": "F + O[Si](O)([GeH3])[GeH3] >> O[Si](O)(F)[GeH3] + [GeH4]", "free_energy_at_25_C_kJ_per_mol": {"ωB97M-V": -146.1, "PBE0-D3(BJ)": -128.3, "r²SCAN-D4": -145.7, "LC-ωPBE-D3(BJ)": -135.7, "CCSD(T)": -141.7, "ωB97M-V in C-PCM": -146.4}, "energy_without_thermal_terms_by_ωB97M-V_kJ_per_mol": -138.9}, "other_saddles_or_held_points": {"about": "These are the structures' own B3LYP-D4 energies, with no thermal terms, above the reactants' complex. None is on the paths above.", "list": [{"between": ["the reactants' complex", "an adduct"], "is_a_saddle": true, "energy_kJ_per_mol": 86.3, "changing_bonds_ang": ["Si–F 2.25", "O–H 1.02", "F–H 1.53"]}]}, "starts_in_the_search": 13781, "series": ["Si–GeH₃, with OH or GeH₃ on the centre, in which what changes is the number of GeH₃ groups on the centre", "Si(GeH₃)–GeH₃, with H or OH on the centre, in which what changes is the number of OH groups on the centre", "Si(GeH₃)–GeH₃, with OH or F on the centre, in which what changes is the number of F groups on the centre", "M(OH)₂ with two M′H₃ groups, one of which leaves, in which what changes is the elements M and M′", "Si(GeH₃)(OH)₂–GeH₃ with each etchant"], "structures_ang": {"the separate cluster": ["O -1.335 -1.035 1.150", "Si -0.541 0.064 0.185", "O -1.574 1.255 -0.349", "Ge 1.015 1.164 1.622", "Ge 0.428 -1.064 -1.697", "H -1.884 -1.717 0.731", "H -2.167 1.060 -1.092", "H 0.290 1.842 2.804", "H 2.030 0.153 2.190", "H 1.793 2.245 0.845", "H 1.190 -0.071 -2.600", "H 1.421 -2.152 -1.238", "H -0.665 -1.744 -2.552"], "the reactants' complex": ["O -1.120 1.390 -1.131", "Si -0.307 0.217 -0.285", "O 0.960 -0.396 -1.216", "Ge 0.760 1.322 1.542", "Ge -1.773 -1.594 0.269", "F 3.371 0.277 -1.261", "H -1.768 1.125 -1.804", "H 2.430 0.021 -1.241", "H 1.664 2.463 1.035", "H -0.303 1.913 2.488", "H 1.620 0.318 2.332", "H -1.010 -2.689 1.041", "H -2.935 -1.092 1.149", "H -2.364 -2.220 -1.012", "H 0.774 -1.056 -1.904"], "saddle 1": ["O -0.358 -1.796 1.203", "Si 0.114 -0.721 0.059", "O -0.241 -1.433 -1.380", "Ge 2.342 0.090 -0.072", "Ge -1.827 1.092 -0.536", "F 0.022 0.797 1.925", "H -0.327 -1.462 2.115", "H -1.063 -1.938 -1.495", "H 2.289 1.592 -0.396", "H 3.114 -0.655 -1.175", "H 3.017 -0.131 1.291", "H -2.372 2.253 0.309", "H -1.168 1.582 -1.830", "H -2.885 0.010 -0.781", "H -0.657 0.720 0.763"], "the products' complex": ["O 0.055 -2.367 -2.306", "Si 0.183 -1.331 -1.045", "O -1.011 -1.841 -0.051", "Ge 0.123 0.973 -1.639", "Ge -0.139 1.072 2.605", "F 1.609 -1.620 -0.316", "H 0.649 -2.267 -3.066", "H -1.377 0.699 1.768", "H 1.069 1.215 -2.831", "H -1.310 1.356 -2.049", "H 0.566 1.849 -0.456", "H 1.060 0.232 2.136", "H -0.422 0.784 4.091", "H 0.169 2.567 2.418", "H -1.224 -1.320 0.740"], "saddle 2": ["O 1.158 -1.785 -0.666", "Si 0.433 -0.328 -0.668", "O 1.303 0.737 -1.551", "Ge -1.894 -0.479 -1.202", "Ge 0.025 0.918 1.726", "F 2.514 -0.746 1.212", "H 1.909 -1.756 -0.016", "H 0.932 1.604 -1.783", "H -2.014 -1.491 -2.354", "H -2.662 -0.971 0.032", "H -2.386 0.908 -1.637", "H -0.863 -0.052 2.505", "H 1.082 1.637 2.570", "H -0.782 1.893 0.857", "H 1.246 -0.089 0.976"], "intermediate 1": ["O -1.464 0.791 0.619", "Si -0.543 -0.459 0.497", "O 0.381 -0.932 1.753", "Ge -1.063 -2.298 -0.924", "Ge 1.752 1.387 -0.859", "F -1.428 2.754 1.995", "H -1.434 1.911 1.414", "H 0.591 -0.320 2.478", "H -1.523 -1.718 -2.268", "H -2.185 -3.112 -0.262", "H 0.208 -3.143 -1.091", "H 3.058 0.754 -1.343", "H 0.996 2.188 -1.919", "H 1.850 2.079 0.502", "H 0.803 0.117 -0.593"], "saddle 3": ["O -0.185 -0.098 1.996", "Si 0.242 0.369 0.504", "O 1.783 0.207 0.071", "Ge -1.265 1.961 -0.433", "Ge -0.026 -2.525 -0.896", "F 1.878 2.345 1.059", "H 0.384 -0.675 2.534", "H -0.402 -1.012 -0.435", "H -2.594 1.243 -0.708", "H -0.626 2.464 -1.734", "H -1.444 3.093 0.587", "H -1.414 -3.154 -1.020", "H 0.829 -3.063 0.250", "H 0.717 -2.309 -2.213", "H 2.123 1.155 0.438"]}, "run_times": ["search by a learned potential (OrbMol-v2) plus a model of solvation, 2 runs (13 to 15 atoms): 92 to 819 s each on 16 vCPUs (Intel Xeon).", "convergence of saddles, with the descents to their ends, by B3LYP-D4 in C-PCM water, in PySCF, 5 runs (15 atoms): 115 to 452 s each on 8 vCPUs (AMD EPYC, Intel Xeon).", "relaxation of the lowest candidates by B3LYP-D4 in C-PCM water, in PySCF, 4 runs (15 atoms): 53 to 269 s each on 8 vCPUs (AMD EPYC, Intel Xeon).", "vibrations by B3LYP-D4 in C-PCM water, in PySCF, 7 runs (13 to 15 atoms): 135 to 265 s each on 16 vCPUs (AMD EPYC, Intel Xeon).", "relaxation of the lowest candidates by B3LYP-D4 in C-PCM water, in PySCF, 4 runs (2 to 13 atoms): 12 to 197 s each on 4 vCPUs (AMD EPYC, Intel Xeon).", "search by a learned potential (OrbMol-v2) plus a model of solvation, 3 runs (2 to 10 atoms): 11 to 236 s each on 4 vCPUs (AMD EPYC).", "vibrations by B3LYP-D4 in C-PCM water, in PySCF, 3 runs (2 to 10 atoms): 7 to 152 s each on 4 vCPUs (AMD EPYC, Intel Xeon).", "def2-TZVPD single points in PySCF, in four functionals in SMD water, and in ωB97M-V also in C-PCM and a vacuum, 10 runs (2 to 15 atoms): 11 to 240 s each on 4 vCPUs (AMD EPYC, Intel Xeon)."]}